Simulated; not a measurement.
{"formula": "K3CoF6", "space_group": "C2/m", "property": "band gap", "method": {"name": "HSE06, without phonons or spin–orbit coupling", "program": "dft", "known_error": "In our tests on 44 magnetic insulators of 3d metals, HSE06 missed the measured gap, mostly an edge of absorption, by 0.7 eV on average, and was usually too wide."}, "notes": ["Whether the gap is direct is judged in the zone of the magnetic cell, which is twice as large as the crystal's primitive cell and folds its bands.", "Excitations within a partly filled d shell can absorb light far below this gap.", "The remaining notes are on the crystal's structure and ground state.", "r²SCAN+U can choose the wrong magnetic order, or give one to a crystal that really has none.", "With a U, an order of the d orbitals can distort a crystal far more than it really does."], "values": {"band_gap_eV": 4.18, "gap_type": "direct", "least_direct_gap_eV": 4.18, "sizes_of_the_largest_moments_within_atomic_spheres_μB": {"Co": 3.22, "F": 0.1}}, "structure": {"cell": {"a": 10.35, "b": 6.025, "c": 6.216, "beta": 122.82}, "sites": [["K", "2a", 0, 0, 0], ["K", "4i", 0.2415, 0, 0.7308], ["Co", "2d", 0, 0.5, 0.5], ["F", "4i", 0.2909, 0, 0.1975], ["F", "8j", 0.055, 0.2738, 0.349]], "relaxed_in": "r²SCAN+U (U = 2.3 eV on Co)", "starting_structure": "a calculated one from the Materials Cloud three-dimensional crystals database, as copied in the data set Massive Atomic Diversity"}, "ground_state": {"method": "r²SCAN+U", "program": "dft", "energy_above_hull_meV_per_atom": 6, "band_gap_eV": 2.57, "magnetic_order": "antiferromagnetic"}, "notes_on_the_results": {"notes": ["The remaining notes are on the crystal's structure and ground state.", "The crystal's relaxation began in space group Fm-3m with 10 atoms in the primitive cell, and didn't keep that symmetry.", "The crystal lies 6 meV per atom above another structure of this formula, one built by analogy with a form of Na₃NiF₆, in space group P2_1/c."]}, "run_times": {"this_property": ["HSE06 single point with band energies (20 atoms, 24 k-points, bands at 6 k-points, spin-polarised): 64 s on 16 vCPUs (AMD EPYC)."]}}